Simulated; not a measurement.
{"material": "amorphous P₂O₅ on monolayer MoSe₂", "family": "amorphous insulators on monolayer channels", "design": {"channel": "MoSe2", "host": "P", "guest": null, "share": 0.5, "nitrogen": 0}, "what": "one periodic stack of amorphous P₂O₅ and monolayer MoSe₂, with two interfaces", "formula": "Mo12H8O99P38Se24", "method": "A stack is periodic, with one perfect trigonal prismatic sheet of 12 formula units between the two faces of a film of the insulator. The film was melted and quenched alone by the learned potential PET-MAD, with every mass set to 25 u, and four hydrogens on each face, which extra anions balance (two H₂O in an oxide). Restraints kept it within 21 Å, the anions apart, and each hydrogen on an anion near its face. That potential, with D3's dispersion, laid the sheet on the film and set the stack's height. Then r²SCAN+rVV10 relaxed its atoms for up to about eight steps at Γ, and r²SCAN at one other k-point lined up the sheet and the film's middle by the potentials at their atoms. The insulator's edges are medians over 6 cells of the glass alone, which PET-MAD quenched and r²SCAN relaxed. They are from PBE0 with 1/ε∞ of exact exchange, in one snapshot of PET-MAD's zero-point and 300 K vibrations. The sheet is cut from the 2H crystal, as r²SCAN+rVV10 relaxes that. Its edges are the free sheet's in HSE06, each moved as spin–orbit coupling moves r²SCAN's. The code is our DFT code, but for the crystal, the spin–orbit shifts and the glass's ε∞, which are VASP's.", "check_against_measurements": {"summary": "This method failed its check, against 20 barriers for holes by photoemission on MoS₂ and WS₂ of one or more layers. A change of insulator was 1.31 eV off (root mean square), where 0.5 was allowed and predicting no change gives 1.28. The values were 1.0 eV off, and the worst, one each of TiO₂ and ZnO, 2.5 eV. Three changes of channel on silica were 0.95 eV off, against 0.57. Six conduction edges by internal photoemission were from 0.4 eV too low to 1.4 eV too high. These figures are from before hydrogen was tethered to the anions in the melt. The channel's gap, which the barrier for electrons subtracts, is unchecked, as are the density, the permittivity and the bonds.", "properties": {}}, "caveats": ["The barriers rest on the dipoles of the film's faces, which the potential and the assumed amount of hydrogen set, and the standard errors leave that out. The potential feels no long-range field, and nothing keeps a film unpolarised. So a stack's barriers are for the film's middle, between faces whose own can differ by 2 eV. An insulator that is grown on a sheet may meet it quite differently, and its screening of the sheet's gap isn't included.", "A stack has a gap if r²SCAN gives it over 0.3 eV at its one k-point. The others are averaged in, and the mean is unsound if they are the majority.", "By our own rule, a cell is partly crystallised if its cations' strongest Bragg peak is over half a perfect crystal's. Glassy ones have 0.15 to 0.4 of it, and some lie between.", "The hybrid's gaps of these glasses can miss those of real films by about 2 eV either way. Silica's is 9.9 eV against a measured 8.9 (Afanas'ev and Stesmans, 2000).", "The quick quench leaves defects in some films, such as molecules of water, or silicon with under four anions."], "this_stack": {"electron_barrier_ev": 0.442, "hole_barrier_ev": 6.667, "r2scan_gap_at_one_k_point_ev": 1.246}, "mean_of_all_stacks": {"electron_barrier_ev": 2.018, "hole_barrier_ev": 5.092, "percent_with_a_gap": 81.25}, "partly_crystallised": false, "strongest_bragg_peak_of_the_cations": 0.225, "closest_pair_across_without_hydrogen": {"atoms": "Se–O", "angstrom": 3.02}, "hydrogens_on_no_anion": 0, "oxygens_with_two_or_more_hydrogens": 2, "quench_ps": 15.3, "structure_from_learned_potential": {"lattice_angstrom": [[11.46, 0.0, 0.0], [-5.73, 9.924, 0.0], [0.0, 0.0, 27.073]], "sites_fractional": [["Mo", 0.1568, 0.6552, 0.0499], ["Se", 0.8223, 0.3212, 0.9885], ["Se", 0.8243, 0.3225, 0.1107], ["Mo", 0.3225, 0.9866, 0.0515], ["Se", 0.9911, 0.6557, 0.9883], ["Se", 0.9899, 0.6545, 0.1112], ["Mo", 0.1572, 0.1557, 0.0496], ["Se", 0.8243, 0.8212, 0.9886], ["Se", 0.8216, 0.8203, 0.1102], ["Mo", 0.324, 0.489, 0.0496], ["Se", 0.9905, 0.1551, 0.9879], ["Se", 0.99, 0.1553, 0.1105], ["Mo", 0.4895, 0.8208, 0.0504], ["Se", 0.1571, 0.4892, 0.9882], ["Se", 0.1566, 0.4882, 0.1105], ["Mo", 0.4907, 0.3209, 0.0493], ["Se", 0.1578, 0.9884, 0.9897], ["Se", 0.1549, 0.9888, 0.1114], ["Mo", 0.6564, 0.6539, 0.0493], ["Se", 0.3246, 0.3227, 0.9885], ["Se", 0.325, 0.3225, 0.1101], ["Mo", 0.8234, 0.988, 0.0494], ["Se", 0.4902, 0.6557, 0.9883], ["Se", 0.4907, 0.6543, 0.1111], ["Mo", 0.6567, 0.1541, 0.0501], ["Se", 0.3235, 0.8222, 0.9894], ["Se", 0.3227, 0.8197, 0.1121], ["Mo", 0.8242, 0.4887, 0.0493], ["Se", 0.4878, 0.1505, 0.9901], ["Se", 0.4908, 0.1555, 0.1117], ["Mo", 0.9901, 0.8209, 0.0501], ["Se", 0.6569, 0.4876, 0.988], ["Se", 0.6571, 0.4877, 0.1101], ["Mo", 0.9901, 0.3219, 0.0493], ["Se", 0.6553, 0.9868, 0.9891], ["Se", 0.6576, 0.9879, 0.1113], ["O", 0.5415, 0.7463, 0.5281], ["O", 0.2516, 0.3706, 0.6182], ["O", 0.5349, 0.8617, 0.3697], ["P", 0.0102, 0.3997, 0.686], ["P", 0.4391, 0.3135, 0.4762], ["O", 0.6981, 0.1404, 0.6067], ["O", 0.937, 0.0028, 0.8202], ["O", 0.0339, 0.0882, 0.5499], ["O", 0.3408, 0.3174, 0.4439], ["P", 0.2264, 0.096, 0.8555], ["O", 0.3253, 0.0764, 0.3009], ["O", 0.1771, 0.1071, 0.8011], ["O", 0.2971, 0.6907, 0.666], ["P", 0.527, 0.7445, 0.4725], ["P", 0.6448, 0.2434, 0.588], ["O", 0.7036, 0.1036, 0.4012], ["P", 0.8747, 0.53, 0.3343], ["O", 0.9382, 0.6879, 0.7786], ["O", 0.9023, 0.8655, 0.2201], ["P", 0.5194, 0.8707, 0.3112], ["P", 0.938, 0.1993, 0.2898], ["O", 0.0278, 0.0118, 0.3879], ["O", 0.3427, 0.551, 0.5551], ["O", 0.336, 0.4782, 0.2789], ["P", 0.4102, 0.1287, 0.5218], ["O", 0.0281, 0.5407, 0.6789], ["O", 0.8569, 0.2573, 0.2756], ["O", 0.9101, 0.7508, 0.8659], ["O", 0.2293, 0.9323, 0.2232], ["O", 0.0325, 0.6968, 0.6142], ["O", 0.1124, 0.482, 0.5942], ["O", 0.9653, 0.1796, 0.4747], ["P", 0.4241, 0.7086, 0.5711], ["O", 0.1924, 0.8621, 0.7795], ["O", 0.7495, 0.5235, 0.8298], ["P", 0.1889, 0.4073, 0.2547], ["O", 0.3683, 0.1041, 0.8422], ["O", 0.7928, 0.6605, 0.4487], ["O", 0.767, 0.5865, 0.3225], ["P", 0.1152, 0.7617, 0.3863], ["O", 0.8817, 0.9063, 0.3115], ["O", 0.8237, 0.5765, 0.6709], ["O", 0.0615, 0.7638, 0.6998], ["O", 0.1383, 0.5591, 0.4824], ["P", 0.7264, 0.1264, 0.8459], ["O", 0.3102, 0.1865, 0.2235], ["P", 0.2422, 0.0488, 0.2492], ["O", 0.648, 0.608, 0.216], ["O", 0.6094, 0.5003, 0.7513], ["O", 0.2654, 0.0077, 0.5137], ["P", 0.205, 0.4386, 0.5779], ["O", 0.0752, 0.7517, 0.5271], ["P", 0.412, 0.5815, 0.3218], ["O", 0.4859, 0.0971, 0.5586], ["O", 0.774, 0.4079, 0.7566], ["O", 0.6448, 0.95, 0.285], ["O", 0.1119, 0.847, 0.4303], ["P", 0.6683, 0.4424, 0.7825], ["O", 0.8134, 0.8881, 0.5174], ["P", 0.6647, 0.9637, 0.4017], ["O", 0.9457, 0.3524, 0.7378], ["O", 0.1453, 0.4084, 0.6918], ["O", 0.5619, 0.6069, 0.3209], ["O", 0.1449, 0.9515, 0.8745], ["O", 0.5024, 0.7207, 0.6179], ["O", 0.017, 0.9206, 0.7465], ["O", 0.1543, 0.3304, 0.535], ["O", 0.3982, 0.5426, 0.6833], ["O", 0.7305, 0.8041, 0.7808], ["O", 0.3534, 0.7812, 0.5613], ["O", 0.6967, 0.1659, 0.7255], ["O", 0.2438, 0.2051, 0.8877], ["O", 0.4744, 0.1916, 0.4694], ["P", 0.7745, 0.9018, 0.8201], ["O", 0.9309, 0.0898, 0.251], ["P", 0.7907, 0.2796, 0.7547], ["O", 0.5777, 0.1039, 0.8405], ["O", 0.5788, 0.4498, 0.4816], ["O", 0.3829, 0.701, 0.4545], ["O", 0.7829, 0.1502, 0.8953], ["O", 0.5886, 0.2791, 0.6293], ["P", 0.0635, 0.8126, 0.7552], ["O", 0.963, 0.557, 0.2912], ["P", 0.4276, 0.702, 0.6765], ["O", 0.195, 0.3342, 0.211], ["O", 0.7495, 0.8557, 0.8752], ["O", 0.0958, 0.304, 0.2964], ["O", 0.106, 0.0336, 0.2727], ["O", 0.3227, 0.7913, 0.8681], ["P", 0.6121, 0.501, 0.3335], ["P", 0.8414, 0.1626, 0.6151], ["O", 0.7705, 0.9174, 0.3875], ["O", 0.3985, 0.0283, 0.3852], ["P", 0.968, 0.6376, 0.6672], ["O", 0.3456, 0.5496, 0.3693], ["O", 0.6174, 0.8905, 0.4544], ["O", 0.8264, 0.609, 0.5542], ["O", 0.5676, 0.2813, 0.8963], ["O", 0.536, 0.7886, 0.7094], ["P", 0.2369, 0.6836, 0.4598], ["O", 0.5609, 0.645, 0.4476], ["O", 0.7136, 0.002, 0.8171], ["P", 0.9582, 0.7147, 0.5684], ["O", 0.5615, 0.2954, 0.8027], ["P", 0.5216, 0.2053, 0.8505], ["O", 0.5322, 0.3709, 0.3104], ["P", 0.6505, 0.5699, 0.4427], ["O", 0.9137, 0.1269, 0.3417], ["P", 0.2806, 0.3987, 0.6768], ["P", 0.9127, 0.9956, 0.3606], ["O", 0.0205, 0.1443, 0.742], ["P", 0.9507, 0.9357, 0.5328], ["O", 0.4105, 0.9162, 0.3043], ["O", 0.0428, 0.9258, 0.4914], ["P", 0.9512, 0.9639, 0.2594], ["P", 0.0091, 0.2025, 0.5255], ["O", 0.9106, 0.3018, 0.6479], ["O", 0.146, 0.5133, 0.2482], ["O", 0.1856, 0.8534, 0.341], ["P", 0.1488, 0.8701, 0.4891], ["O", 0.2858, 0.2906, 0.7016], ["O", 0.9898, 0.5787, 0.8518], ["O", 0.8073, 0.4121, 0.3658], ["O", 0.8119, 0.2532, 0.8107], ["O", 0.9759, 0.861, 0.578], ["O", 0.8566, 0.0545, 0.6352], ["O", 0.4339, 0.7175, 0.2965], ["O", 0.9719, 0.6643, 0.3736], ["O", 0.5952, 0.4929, 0.3929], ["O", 0.915, 0.2212, 0.5633], ["P", 0.3408, 0.9796, 0.3369], ["O", 0.3926, 0.257, 0.5327], ["P", 0.9077, 0.6373, 0.8368], ["O", 0.2665, 0.8246, 0.4784], ["O", 0.7155, 0.3144, 0.5433], ["O", 0.2017, 0.6964, 0.4015], ["P", 0.0369, 0.0527, 0.774], ["H", 0.7378, 0.6849, 0.2185], ["H", 0.0696, 0.5159, 0.2664], ["H", 0.658, 0.5308, 0.2221], ["H", 0.2646, 0.2423, 0.2205], ["H", 0.0472, 0.8761, 0.8692], ["H", 0.792, 0.7993, 0.8798], ["H", 0.2268, 0.7299, 0.8688], ["H", 0.3364, 0.8318, 0.8358]]}, "structure_after_r2scan": {"lattice_angstrom": [[11.46, 0.0, 0.0], [-5.73, 9.924, 0.0], [0.0, 0.0, 27.073]], "sites_fractional": [["Mo", 0.1102, 0.6169, 0.0547], ["Se", 0.777, 0.2843, 0.993], ["Se", 0.7773, 0.2834, 0.1157], ["Mo", 0.2766, 0.9495, 0.0551], ["Se", 0.9441, 0.6173, 0.993], ["Se", 0.9439, 0.6171, 0.1163], ["Mo", 0.1103, 0.117, 0.054], ["Se", 0.7774, 0.7832, 0.9932], ["Se", 0.7766, 0.7838, 0.1154], ["Mo", 0.2774, 0.4507, 0.0546], ["Se", 0.9439, 0.1171, 0.9925], ["Se", 0.9442, 0.1173, 0.1156], ["Mo", 0.4437, 0.7833, 0.0549], ["Se", 0.1107, 0.4506, 0.9931], ["Se", 0.1098, 0.4498, 0.1157], ["Mo", 0.4444, 0.2827, 0.0539], ["Se", 0.1106, 0.9499, 0.9934], ["Se", 0.1099, 0.9511, 0.116], ["Mo", 0.6099, 0.6167, 0.0545], ["Se", 0.278, 0.2849, 0.9931], ["Se", 0.2783, 0.2827, 0.1144], ["Mo", 0.7773, 0.9507, 0.0542], ["Se", 0.4436, 0.6173, 0.9931], ["Se", 0.4437, 0.6165, 0.1163], ["Mo", 0.6104, 0.1166, 0.0543], ["Se", 0.2771, 0.7834, 0.9934], ["Se", 0.2768, 0.7828, 0.1164], ["Mo", 0.7779, 0.4508, 0.0545], ["Se", 0.4419, 0.114, 0.9933], ["Se", 0.4442, 0.1168, 0.1159], ["Mo", 0.9439, 0.7834, 0.0547], ["Se", 0.6112, 0.4507, 0.9928], ["Se", 0.6102, 0.4495, 0.1154], ["Mo", 0.9435, 0.2834, 0.0542], ["Se", 0.6095, 0.9492, 0.9932], ["Se", 0.6111, 0.9508, 0.1159], ["O", 0.5577, 0.7224, 0.5246], ["O", 0.2302, 0.3788, 0.6191], ["O", 0.5747, 0.8974, 0.374], ["P", 0.0204, 0.4062, 0.6918], ["P", 0.4737, 0.3586, 0.4745], ["O", 0.7129, 0.1564, 0.6123], ["O", 0.907, 0.9813, 0.8187], ["O", 0.0481, 0.099, 0.5495], ["O", 0.3728, 0.3767, 0.4494], ["P", 0.2002, 0.0659, 0.8553], ["O", 0.3556, 0.1006, 0.305], ["O", 0.1492, 0.0816, 0.8008], ["O", 0.3137, 0.6733, 0.6451], ["P", 0.5539, 0.758, 0.4709], ["P", 0.6603, 0.256, 0.5923], ["O", 0.7162, 0.1342, 0.4148], ["P", 0.9075, 0.5511, 0.3296], ["O", 0.8967, 0.669, 0.7755], ["O", 0.9145, 0.8893, 0.2315], ["P", 0.5656, 0.913, 0.3152], ["P", 0.9835, 0.2434, 0.2941], ["O", 0.0685, 0.0665, 0.3963], ["O", 0.3448, 0.557, 0.556], ["O", 0.3817, 0.5189, 0.2775], ["P", 0.4502, 0.1596, 0.5075], ["O", 0.0452, 0.5499, 0.6804], ["O", 0.9072, 0.3039, 0.2768], ["O", 0.8755, 0.7258, 0.8645], ["O", 0.2542, 0.953, 0.229], ["O", 0.0441, 0.6985, 0.6125], ["O", 0.102, 0.4957, 0.5858], ["O", 0.9651, 0.184, 0.4765], ["P", 0.4482, 0.7116, 0.5697], ["O", 0.1549, 0.828, 0.7706], ["O", 0.7096, 0.5028, 0.8254], ["P", 0.2298, 0.4451, 0.2567], ["O", 0.3421, 0.0793, 0.8389], ["O", 0.831, 0.6964, 0.4427], ["O", 0.8003, 0.6068, 0.3199], ["P", 0.1431, 0.7791, 0.3853], ["O", 0.9153, 0.95, 0.3224], ["O", 0.8186, 0.5197, 0.6535], ["O", 0.0032, 0.7408, 0.6945], ["O", 0.1681, 0.5861, 0.4832], ["P", 0.6959, 0.0978, 0.842], ["O", 0.3356, 0.2108, 0.2297], ["P", 0.2677, 0.0714, 0.2533], ["O", 0.6691, 0.6085, 0.2303], ["O", 0.5874, 0.4701, 0.7416], ["O", 0.2997, 0.0478, 0.4971], ["P", 0.1999, 0.4542, 0.5762], ["O", 0.1283, 0.7917, 0.5309], ["P", 0.4566, 0.6213, 0.3201], ["O", 0.527, 0.1132, 0.5364], ["O", 0.7505, 0.3832, 0.7568], ["O", 0.6931, 0.0062, 0.2928], ["O", 0.1371, 0.8634, 0.4295], ["P", 0.6376, 0.4158, 0.7784], ["O", 0.8342, 0.8956, 0.516], ["P", 0.6931, 0.9995, 0.4107], ["O", 0.9457, 0.3609, 0.7411], ["O", 0.1596, 0.4243, 0.7], ["O", 0.6016, 0.6362, 0.3231], ["O", 0.1235, 0.9168, 0.8693], ["O", 0.5326, 0.7157, 0.6145], ["O", 0.9866, 0.9045, 0.7444], ["O", 0.1564, 0.3416, 0.5343], ["O", 0.4075, 0.5364, 0.681], ["O", 0.7059, 0.7784, 0.7784], ["O", 0.4094, 0.8094, 0.5553], ["O", 0.7132, 0.1629, 0.7171], ["O", 0.2135, 0.1714, 0.8883], ["O", 0.5053, 0.2405, 0.4567], ["P", 0.7443, 0.8763, 0.8176], ["O", 0.9724, 0.1271, 0.2588], ["P", 0.7842, 0.2673, 0.7535], ["O", 0.5535, 0.0845, 0.831], ["O", 0.6172, 0.4913, 0.4801], ["O", 0.4109, 0.7179, 0.4526], ["O", 0.7453, 0.1175, 0.892], ["O", 0.5518, 0.2447, 0.623], ["P", 0.0222, 0.789, 0.7516], ["O", 0.0013, 0.5899, 0.2878], ["P", 0.4403, 0.6928, 0.6682], ["O", 0.2244, 0.3637, 0.2144], ["O", 0.7134, 0.8331, 0.8724], ["O", 0.1416, 0.3461, 0.3013], ["O", 0.1329, 0.0529, 0.2798], ["O", 0.3201, 0.7916, 0.8515], ["P", 0.6454, 0.5241, 0.3298], ["P", 0.8534, 0.1684, 0.6187], ["O", 0.8122, 0.9726, 0.398], ["O", 0.4183, 0.0415, 0.3893], ["P", 0.9595, 0.6172, 0.6605], ["O", 0.3838, 0.5941, 0.3663], ["O", 0.639, 0.911, 0.4608], ["O", 0.8711, 0.6318, 0.5404], ["O", 0.5467, 0.254, 0.8926], ["O", 0.5252, 0.7872, 0.7053], ["P", 0.2683, 0.7072, 0.4592], ["O", 0.6012, 0.6807, 0.4382], ["O", 0.6839, 0.9759, 0.8114], ["P", 0.9922, 0.7325, 0.5642], ["O", 0.5275, 0.2734, 0.7989], ["P", 0.4948, 0.1805, 0.847], ["O", 0.5577, 0.3922, 0.3096], ["P", 0.6892, 0.6022, 0.4377], ["O", 0.9521, 0.1762, 0.3477], ["P", 0.2778, 0.3983, 0.6759], ["P", 0.9519, 0.0475, 0.3691], ["O", 0.0037, 0.1338, 0.7429], ["P", 0.9718, 0.9461, 0.5318], ["O", 0.4462, 0.9435, 0.308], ["O", 0.0691, 0.9415, 0.4919], ["P", 0.9785, 0.9938, 0.268], ["P", 0.0155, 0.2096, 0.5265], ["O", 0.9392, 0.3076, 0.6504], ["O", 0.1965, 0.5583, 0.2533], ["O", 0.2154, 0.8713, 0.3404], ["P", 0.184, 0.8968, 0.4868], ["O", 0.2762, 0.2806, 0.6949], ["O", 0.9481, 0.5488, 0.8442], ["O", 0.842, 0.4302, 0.3597], ["O", 0.7943, 0.2272, 0.8078], ["O", 0.9958, 0.8717, 0.5775], ["O", 0.8591, 0.0533, 0.6368], ["O", 0.4962, 0.7637, 0.2959], ["O", 0.0012, 0.6808, 0.3726], ["O", 0.634, 0.5137, 0.3907], ["O", 0.9206, 0.2215, 0.5658], ["P", 0.3694, 0.0012, 0.3393], ["O", 0.4366, 0.285, 0.5284], ["P", 0.8691, 0.6136, 0.8339], ["O", 0.3019, 0.8508, 0.4766], ["O", 0.7529, 0.3519, 0.5564], ["O", 0.2304, 0.7157, 0.4014], ["P", 0.0117, 0.0358, 0.7744], ["H", 0.7475, 0.692, 0.2207], ["H", 0.109, 0.5523, 0.264], ["H", 0.6512, 0.5497, 0.2022], ["H", 0.2891, 0.2625, 0.2209], ["H", 0.0232, 0.8539, 0.8707], ["H", 0.7519, 0.7752, 0.8805], ["H", 0.2354, 0.7233, 0.865], ["H", 0.2937, 0.8103, 0.82]]}, "definitions": "The barrier for holes is the channel's valence edge less the insulator's, and that for electrons is the insulator's conduction edge less the channel's. By our own rule, the glass's valence edge passes over one filled level for every 20 anions, which in oxides usually puts it 0.2 to 0.7 eV under the highest, and with nitrogen can put it further. Its conduction edge passes over up to as many empty levels that are spread over fewer than ten atoms.", "run_times": ["r²SCAN and HSE06 on the channel in our DFT code, 2 runs (3 to 12 atoms): 10 to 58 s each on 16 vCPUs (AMD EPYC).", "melt, quench and vibrations of the glass with PET-MAD, 6 runs (112 atoms): 2,227 to 4,585 s each on 4 vCPUs (AMD EPYC).", "r²SCAN relaxation of the glass in our DFT code, 6 runs (112 atoms): 419 to 1,302 s each on 16 vCPUs (AMD EPYC, Intel Xeon).", "levels of the glass in our DFT code, once with HSE06 and twice with dielectric-dependent PBE0, 6 runs (112 atoms): 231 to 445 s each on 16 vCPUs (AMD EPYC, Intel Xeon).", "melt and quench of the film with PET-MAD, 16 runs (145 atoms): 1,246 to 2,628 s each on 4 vCPUs (AMD EPYC, Intel Xeon).", "relaxation of the sheet on the film with PET-MAD and D3, 16 runs (181 atoms): 330 to 642 s each on 4 vCPUs (AMD EPYC, Intel Xeon).", "r²SCAN+rVV10 relaxation of the stack in our DFT code, 16 runs (181 atoms): 85 to 397 s each on 16 vCPUs (AMD EPYC, Intel Xeon)."]}